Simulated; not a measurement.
{"formula": "PbBiO2Cl", "space_group": "Cmcm", "property": "the gap and the moments in a hybrid functional", "method": {"name": "a hybrid functional, starting from the crystal as relaxed in r²SCAN", "program": "dft", "settings": {"hybrid": "r2SCANh"}, "run_in": "r²SCANh", "as_run": ["The DFT code calculated the crystal as relaxed in r²SCAN, with no atom moved, in r²SCANh, which has 10% exact exchange at every range, with the rest of exchange and correlation from r²SCAN."], "in_general": "Bands and any moments are made self-consistent in the hybrid from the ground state's magnetic order, with atoms held and without spin–orbit coupling. The less a crystal screens, the more exact exchange it needs. In our tests against 125 nonmagnetic solids' measured gaps, HSE06 was mostly nearer where PBE0 gave under 5 eV, which averaged 0.5 too wide. PBE0 was nearer above. Beyond 6.5 eV both fell short. The DFT code gives the levels and the moments, and our own scripts find the band edges among them.", "caveats": ["Spin–orbit coupling, which is left out, may narrow this gap. In our tests on 266 insulators with bismuth, pooled over methods from PBE and r²SCAN to hybrids and G₀W₀, it took 0.45 eV off the gap in the median, and up to 1.7."]}, "notes": ["The DFT code calculated the crystal as relaxed in r²SCAN, with no atom moved, in r²SCANh, which has 10% exact exchange at every range, with the rest of exchange and correlation from r²SCAN."], "structure": {"cell": {"a": 5.649, "b": 12.501, "c": 5.592}, "sites": [["Pb", "4c", 0, 0.1064, 0.25], ["Bi", "4c", 0, 0.4118, 0.25], ["O", "8e", 0.2634, 0, 0], ["Cl", "4c", 0, 0.7549, 0.25]], "relaxed_in": "r²SCAN", "starting_structure": "a measured one from the Crystallography Open Database"}, "values": {"band_gap_by_r²SCANh_in_eV": 3.17}, "notes_on_the_results": {"notes": ["Band gap (r²SCANh): 3.17 eV, indirect, from a point near k = (0.11, 0, 0.13) to Γ. At their nearest, the two edges' k-points lie 0.19 Å⁻¹ apart. The least direct gap is 3.18 eV, at Γ. Spin–orbit coupling, which is left out, may narrow this gap. In our tests on 266 insulators with bismuth, pooled over methods from PBE and r²SCAN to hybrids and G₀W₀, it took 0.45 eV off the gap in the median, and up to 1.7. r²SCAN's own gap is 2.57 eV, from a point near k = (0.58, 0, 0.42) to Γ, and its least direct gap is 2.58 eV. Here k is in the reciprocal axes of the conventional cell."]}, "run_times": {"this_calculation": ["r²SCANh single point with band energies (10 atoms, 48 k-points, bands at 5 k-points): 21 s on 16 vCPUs (AMD EPYC)."]}}